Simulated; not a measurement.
{"material": "amorphous Hf₂In₂O₇ on GaN", "family": "amorphous insulators on GaN and silicon carbide", "design": {"channel": "GaN", "host": "In", "guest": "Hf", "share": 0.5, "nitrogen": 0}, "what": "one cell of amorphous Hf₂In₂O₇", "formula": "Hf20In20O70", "method": "Quenched from the melt with the learned potential PET-MAD, which also gave the vibrations, and relaxed with its cell in r²SCAN (our DFT code). The gap with vibrations is from one snapshot, so its difference from the gap at rest is noisy. A gap is at Γ. It passes over one filled level for every 20 anions, and up to as many empty ones that are spread over fewer than ten atoms. The optical permittivity is from r²SCAN in VASP.", "check_against_measurements": {"summary": "Barriers for holes were compared with 18 photoemission values from three groups, mostly of simple oxides on GaN. A change of insulator within one group's values was 0.63 eV off, against 1.03 eV for predicting no change, but among the metal oxides alone it was hardly better than predicting no change. Barriers for electrons failed the same check (1.6 eV off, no better than no change), and oxynitrides, the interface's own dipole and the other properties are unchecked.", "properties": {"barrier for holes": {"bar": "missed, with an error in a change of 0.63 eV, where 0.5 was allowed and predicting no change gives 1.03", "least_change_taken_as_resolved": "0.65 eV"}}, "failed": {"barrier for electrons": "an error in a change of 1.63 eV, against a bar of 0.50 and 1.60 for predicting no change"}}, "known_limit": "Against 12 measured cases on GaN and SiC, ten of this method's conduction edges were within about 0.8 eV, as often high as low. MgO's was about 3 eV too low, and that of an oxide of Al and Ti 1.5 eV too high. So a change in the barrier for electrons between insulators was no better than predicting none.", "caveats": ["By our own rule, a cell is partly crystallised if its cations' strongest Bragg peak is over half a perfect crystal's. Glassy ones have 0.15 to 0.4 of it, and some lie between.", "The hybrid's gaps of these glasses can miss those of real films by about 2 eV either way. Silica's is 9.9 eV against a measured 8.9 (Afanas'ev and Stesmans, 2000), and MgO's barriers on GaN are 2.3 eV for holes and 0.1 for electrons, against a measured 1.2 and 2.8 (Supardan and colleagues, 2019)."], "quench_ps": 14.4, "partly_crystallised": false, "density_g_cm3": 7.825, "optical_permittivity_zz": 4.021, "gap_ev": {"r2scan": 3.016, "hse06": 4.029, "dielectric_dependent_pbe0": 4.755, "dielectric_dependent_pbe0_with_vibrations": 4.594}, "cations": {"Hf": {"anions_around": 6.2, "median_bond_angstrom": 2.094}, "In": {"anions_around": 5.4, "median_bond_angstrom": 2.146}}, "largest_force_left_ev_angstrom": 0.053, "structure_from_learned_potential": {"lattice_angstrom": [[11.374, 0.0, 0.0], [0.0, 11.374, 0.0], [0.0, 0.0, 11.374]], "sites_fractional": [["Hf", 0.6683, 0.148, 0.1966], ["O", 0.6486, 0.6454, 0.0815], ["O", 0.9311, 0.7097, 0.2455], ["Hf", 0.6001, 0.6512, 0.9091], ["O", 0.8182, 0.0604, 0.1586], ["O", 0.6352, 0.543, 0.3692], ["O", 0.2019, 0.3181, 0.8076], ["In", 0.3479, 0.6464, 0.0678], ["O", 0.6349, 0.7825, 0.5614], ["O", 0.671, 0.2501, 0.0257], ["O", 0.5535, 0.9996, 0.1365], ["O", 0.1258, 0.3568, 0.3288], ["O", 0.8346, 0.2112, 0.4999], ["O", 0.9848, 0.1867, 0.7119], ["In", 0.7068, 0.3343, 0.4215], ["Hf", 0.6751, 0.9001, 0.7062], ["In", 0.2637, 0.5854, 0.5102], ["O", 0.511, 0.2411, 0.1788], ["Hf", 0.8217, 0.3883, 0.965], ["In", 0.2448, 0.1653, 0.8813], ["O", 0.1876, 0.5808, 0.8432], ["Hf", 0.5254, 0.366, 0.0534], ["Hf", 0.9907, 0.0138, 0.7517], ["O", 0.289, 0.9448, 0.1299], ["In", 0.943, 0.3797, 0.241], ["O", 0.8256, 0.4677, 0.1201], ["O", 0.0009, 0.9147, 0.0916], ["O", 0.4382, 0.7516, 0.2023], ["O", 0.2516, 0.4433, 0.6241], ["In", 0.1647, 0.7426, 0.7562], ["In", 0.3892, 0.1113, 0.1328], ["O", 0.2855, 0.7331, 0.6191], ["O", 0.3355, 0.0783, 0.3216], ["O", 0.6226, 0.0779, 0.3525], ["Hf", 0.3359, 0.8946, 0.2963], ["Hf", 0.1518, 0.1862, 0.3049], ["O", 0.2468, 0.4773, 0.0293], ["In", 0.6702, 0.9055, 0.4205], ["O", 0.432, 0.5857, 0.9132], ["O", 0.7639, 0.2806, 0.2623], ["O", 0.1256, 0.0758, 0.9889], ["In", 0.7686, 0.604, 0.2366], ["Hf", 0.107, 0.6828, 0.2557], ["O", 0.1104, 0.6069, 0.4168], ["O", 0.0358, 0.0556, 0.3274], ["Hf", 0.644, 0.6019, 0.548], ["Hf", 0.0809, 0.5533, 0.9887], ["In", 0.2118, 0.0507, 0.5786], ["In", 0.3978, 0.3489, 0.5436], ["O", 0.538, 0.2612, 0.4629], ["Hf", 0.1647, 0.8967, 0.0104], ["O", 0.3889, 0.0857, 0.9488], ["O", 0.0415, 0.9704, 0.5831], ["In", 0.1181, 0.3114, 0.6413], ["In", 0.4407, 0.9275, 0.8792], ["Hf", 0.3169, 0.4525, 0.8397], ["O", 0.5736, 0.9946, 0.576], ["In", 0.4633, 0.5852, 0.3121], ["O", 0.187, 0.8218, 0.3253], ["O", 0.4562, 0.6456, 0.4947], ["O", 0.7429, 0.7602, 0.8195], ["O", 0.0494, 0.8645, 0.8488], ["O", 0.3483, 0.4513, 0.393], ["O", 0.3329, 0.9449, 0.5058], ["O", 0.6354, 0.46, 0.9328], ["O", 0.2749, 0.6043, 0.2462], ["O", 0.1781, 0.0523, 0.7544], ["O", 0.6824, 0.4217, 0.5839], ["O", 0.163, 0.7209, 0.0735], ["O", 0.9432, 0.6561, 0.9287], ["O", 0.5201, 0.7954, 0.9753], ["O", 0.8099, 0.6341, 0.5758], ["In", 0.876, 0.6258, 0.7545], ["O", 0.8623, 0.4832, 0.3682], ["O", 0.9764, 0.4148, 0.6076], ["In", 0.9624, 0.564, 0.5064], ["In", 0.848, 0.2996, 0.6632], ["O", 0.0757, 0.5128, 0.1716], ["O", 0.4514, 0.3984, 0.7194], ["O", 0.8809, 0.2227, 0.9636], ["O", 0.4437, 0.4835, 0.158], ["O", 0.8107, 0.456, 0.7931], ["O", 0.2653, 0.2504, 0.1754], ["O", 0.7631, 0.8518, 0.0734], ["O", 0.4938, 0.8342, 0.732], ["O", 0.6071, 0.5892, 0.7276], ["O", 0.7031, 0.2511, 0.7679], ["O", 0.0256, 0.6668, 0.6614], ["Hf", 0.6212, 0.4104, 0.7547], ["Hf", 0.4407, 0.8155, 0.5671], ["O", 0.6175, 0.9966, 0.8414], ["O", 0.9918, 0.4179, 0.9471], ["O", 0.8448, 0.9429, 0.4003], ["O", 0.1164, 0.1875, 0.4935], ["Hf", 0.2443, 0.4287, 0.2117], ["O", 0.8803, 0.0134, 0.9021], ["Hf", 0.4749, 0.0893, 0.4606], ["Hf", 0.9424, 0.0688, 0.4742], ["In", 0.7273, 0.1244, 0.8996], ["Hf", 0.963, 0.1041, 0.0627], ["O", 0.8276, 0.978, 0.6706], ["O", 0.4066, 0.3285, 0.9409], ["O", 0.4888, 0.8788, 0.3895], ["O", 0.697, 0.7818, 0.2834], ["Hf", 0.6006, 0.8264, 0.1333], ["O", 0.354, 0.1734, 0.5689], ["O", 0.0213, 0.2263, 0.1757], ["In", 0.8713, 0.8851, 0.2265], ["In", 0.8836, 0.8282, 0.9457], ["O", 0.2766, 0.8383, 0.8855]]}, "structure_after_r2scan": {"lattice_angstrom": [[11.453, 0.047, -0.136], [0.047, 11.423, -0.12], [-0.136, -0.12, 11.335]], "sites_fractional": [["Hf", 0.6673, 0.1485, 0.1953], ["O", 0.6509, 0.6469, 0.0793], ["O", 0.9345, 0.7171, 0.2365], ["Hf", 0.5984, 0.649, 0.9067], ["O", 0.8186, 0.0643, 0.1599], ["O", 0.6386, 0.5622, 0.3632], ["O", 0.2042, 0.3161, 0.8056], ["In", 0.3448, 0.6457, 0.0662], ["O", 0.6334, 0.7802, 0.5596], ["O", 0.6678, 0.2432, 0.0279], ["O", 0.5529, 0.0004, 0.1418], ["O", 0.1332, 0.359, 0.3323], ["O", 0.8363, 0.2008, 0.5098], ["O", 0.9877, 0.1867, 0.7161], ["In", 0.692, 0.2887, 0.4345], ["Hf", 0.6744, 0.8966, 0.7088], ["In", 0.2684, 0.5834, 0.5066], ["O", 0.5105, 0.2436, 0.1797], ["Hf", 0.8228, 0.3893, 0.9618], ["In", 0.2392, 0.1659, 0.8875], ["O", 0.1876, 0.5798, 0.8437], ["Hf", 0.528, 0.3645, 0.0526], ["Hf", 0.9899, 0.0133, 0.7536], ["O", 0.2915, 0.9451, 0.1259], ["In", 0.9426, 0.3864, 0.243], ["O", 0.8238, 0.4663, 0.1184], ["O", 0.9994, 0.9157, 0.0883], ["O", 0.4392, 0.7535, 0.1984], ["O", 0.2475, 0.4436, 0.6216], ["In", 0.1672, 0.7408, 0.7556], ["In", 0.3898, 0.1125, 0.1354], ["O", 0.2874, 0.7314, 0.6197], ["O", 0.334, 0.0765, 0.3218], ["O", 0.6249, 0.0864, 0.3593], ["Hf", 0.3373, 0.8923, 0.2896], ["Hf", 0.1531, 0.1887, 0.3042], ["O", 0.2469, 0.477, 0.0291], ["In", 0.6723, 0.9085, 0.4234], ["O", 0.4316, 0.5841, 0.9131], ["O", 0.7575, 0.2837, 0.2708], ["O", 0.124, 0.0764, 0.9945], ["In", 0.772, 0.6097, 0.236], ["Hf", 0.1067, 0.6832, 0.257], ["O", 0.113, 0.6139, 0.4186], ["O", 0.0364, 0.0573, 0.3169], ["Hf", 0.6476, 0.5984, 0.5421], ["Hf", 0.0819, 0.5539, 0.9872], ["In", 0.2107, 0.0474, 0.5831], ["In", 0.3874, 0.3445, 0.5453], ["O", 0.5229, 0.2522, 0.4714], ["Hf", 0.1623, 0.895, 0.0098], ["O", 0.3868, 0.0862, 0.9501], ["O", 0.0398, 0.9716, 0.5817], ["In", 0.1173, 0.3109, 0.6398], ["In", 0.4384, 0.9285, 0.8788], ["Hf", 0.3172, 0.4512, 0.8397], ["O", 0.5766, 0.9939, 0.5797], ["In", 0.465, 0.5864, 0.3095], ["O", 0.1902, 0.8238, 0.3203], ["O", 0.4545, 0.6452, 0.4919], ["O", 0.7409, 0.7571, 0.8207], ["O", 0.0494, 0.8652, 0.848], ["O", 0.352, 0.4488, 0.3907], ["O", 0.3331, 0.9428, 0.5097], ["O", 0.6349, 0.4559, 0.9295], ["O", 0.2771, 0.6054, 0.2479], ["O", 0.1784, 0.047, 0.759], ["O", 0.6768, 0.4156, 0.5757], ["O", 0.162, 0.7212, 0.0736], ["O", 0.9455, 0.6598, 0.9301], ["O", 0.5226, 0.7963, 0.9705], ["O", 0.81, 0.629, 0.5781], ["In", 0.8762, 0.6256, 0.7565], ["O", 0.8771, 0.5065, 0.3591], ["O", 0.9763, 0.4132, 0.6014], ["In", 0.9678, 0.5686, 0.5093], ["In", 0.8534, 0.3038, 0.6688], ["O", 0.0788, 0.5132, 0.1706], ["O", 0.449, 0.3963, 0.7204], ["O", 0.8804, 0.2254, 0.9697], ["O", 0.4452, 0.4828, 0.1562], ["O", 0.8089, 0.4577, 0.7896], ["O", 0.2638, 0.2495, 0.1749], ["O", 0.7597, 0.8572, 0.0694], ["O", 0.493, 0.8334, 0.7322], ["O", 0.6052, 0.5857, 0.7242], ["O", 0.7082, 0.2537, 0.7683], ["O", 0.0243, 0.6673, 0.6647], ["Hf", 0.6197, 0.4097, 0.7482], ["Hf", 0.4404, 0.8125, 0.567], ["O", 0.6164, 0.9969, 0.8422], ["O", 0.9895, 0.4217, 0.9404], ["O", 0.846, 0.946, 0.4001], ["O", 0.1154, 0.185, 0.4919], ["Hf", 0.2465, 0.4285, 0.2134], ["O", 0.8825, 0.0173, 0.9043], ["Hf", 0.4689, 0.0808, 0.4649], ["Hf", 0.9499, 0.069, 0.4673], ["In", 0.7284, 0.1253, 0.8965], ["Hf", 0.9624, 0.1054, 0.0669], ["O", 0.8281, 0.9668, 0.6795], ["O", 0.4055, 0.3286, 0.9425], ["O", 0.4894, 0.8867, 0.3897], ["O", 0.7009, 0.7901, 0.2805], ["Hf", 0.6017, 0.8281, 0.1306], ["O", 0.3496, 0.1678, 0.5728], ["O", 0.0194, 0.2334, 0.1787], ["In", 0.8708, 0.8893, 0.2239], ["In", 0.882, 0.8315, 0.9446], ["O", 0.2769, 0.8347, 0.8888]]}, "run_times": ["r²SCAN and HSE06 on the channel's crystal in our DFT code (4 atoms): 11 s on 16 vCPUs (Intel Xeon).", "melt, quench and vibrations of the glass with PET-MAD, 6 runs (110 atoms): 1,872 to 2,342 s each on 4 vCPUs (AMD EPYC).", "r²SCAN relaxation of the glass in our DFT code, 6 runs (110 atoms): 226 to 699 s each on 16 vCPUs (Intel Xeon).", "levels of the glass in our DFT code, once with HSE06 and twice with dielectric-dependent PBE0, 6 runs (110 atoms): 588 to 1,916 s each on 16 vCPUs (AMD EPYC, Intel Xeon).", "melt and quench of the insulator on the channel with PET-MAD, 10 runs (287 atoms): 1,020 to 1,874 s each on 16 vCPUs (AMD EPYC, Intel Xeon).", "r²SCAN relaxation of the stack in our DFT code, 10 runs (377 atoms): 454 to 1,909 s each on 16 vCPUs (Intel Xeon)."]}